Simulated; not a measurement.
{"formula": "Ba3OTe2", "space_group": "Pnma", "property": "lattice thermal conductivity", "of": {"temperature_K": 300}, "method": {"name": "the phonons' Boltzmann equation with three-phonon, four-phonon and isotope scattering, and wave-like tunnelling between branches, on forces from r²SCAN+rVV10", "program": "The DFT code, phono3py 4.13 and FourPhonon 1.3, with our own scripts for the force constants", "known_error": "In our test of r²SCAN near 300 K on 44 crystals that are bonded in three dimensions, it lay typically 13% above single crystals' measured values and 50% above polycrystals', and one in ten was off by a factor of 2."}, "notes": ["The crystal is taken as perfectly ordered, and any mixing of its elements on one kind of site, as in a solid solution, would usually lower the conductivity, and greatly if their masses differ widely.", "The conductivity is a mean over directions, for the perfect lattice as it is at 0 K, whether or not that survives to this temperature.", "The force constants were fitted to the forces in 58 randomly displaced supercells, with Born charges found by perturbation theory with r²SCAN.", "The strongest bonds set the cubic forces' share, which says little of a loosely held atom.", "The carriers' medians are weighted by the heat that each mode carries, and that of the free path needn't be the product of the other two. These medians follow whichever modes still carry the heat, so more scattering can raise them.", "The carriers' speed along a direction is only its part that way, and the figures that name no direction are of the mean.", "Branches are counted from the lowest at each wavevector.", "The phonons' mesh has 273 wavevectors, and a listed mode's share of the heat is that of all its equivalent wavevectors together. The modes nearest Γ also stand for the longer waves that the mesh misses, so their shares, and those of the lowest frequencies, depend on the mesh.", "Tunnelling between branches is in the conductivity, and is left out of the shares of the heat and of the medians.", "An element's sites are numbered in the order in which the structure lists them.", "Wavevectors q are in the reciprocal axes of the conventional cell.", "The values leave out spin–orbit coupling.", "The remaining notes are on the crystal's structure and ground state.", "The gap in r²SCAN+rVV10 is typically 20 to 30% too narrow, by our tests.", "With spin–orbit coupling a gap in r²SCAN+rVV10 is usually too narrow, so it needn't be nearer the real one than the gap without."], "caution": "The crystal's structure or ground state is in some doubt; see the notes after the results.", "structure": {"cell": {"a": 9.733, "b": 4.755, "c": 18.842}, "sites": [["Ba", "4c", 0.0188, 0.25, 0.1045], ["Ba", "4c", 0.1441, 0.25, 0.573], ["Ba", "4c", 0.3225, 0.25, 0.7631], ["O", "4c", 0.3669, 0.25, 0.6333], ["Te", "4c", 0.249, 0.25, 0.9523], ["Te", "4c", 0.4201, 0.25, 0.2118]], "relaxed_in": "r²SCAN+rVV10", "starting_structure": "a calculated one from the Alexandria database"}, "values": {"conductivity_W_per_m_K": 1.2, "conductivity_by_axis_W_per_m_K": {"a": 0.93, "b": 1.8, "c": 0.84}, "isotopically_pure_conductivity_W_per_m_K": 1.2, "conductivity_in_100_nm_grains_W_per_m_K": 0.94, "conductivity_by_axis_within_one_100_nm_grain_W_per_m_K": {"a": 0.72, "b": 1.5, "c": 0.63}, "frequency_below_which_heat_is_carried_in_100_nm_grains_cm-1": {"50%": 40, "90%": 111}, "percent_of_heat_by_the_lowest_three_branches_in_100_nm_grains": 39, "lattice_thermal_diffusivity_mm2_per_s": 1.1, "isochoric_heat_capacity_MJ_per_m3_K": 1.1, "heat_carriers": {"median_free_path_nm": 16, "median_speed_km_per_s": 1.5, "median_lifetime_ps": 11, "percent_of_heat_capacity_that_carries_half_the_heat": 1.8}, "heat_carriers_along_the_best_direction": {"median_speed_km_per_s": 1.2, "median_lifetime_ps": 8.4, "percent_of_heat_capacity_that_carries_half_the_heat": 2.4}, "heat_carriers_along_the_worst_direction": {"median_speed_km_per_s": 1.3, "median_lifetime_ps": 16, "percent_of_heat_capacity_that_carries_half_the_heat": 0.3}, "frequency_below_which_heat_is_carried_cm-1": {"50%": 33, "90%": 97}, "percent_of_heat_by_frequency_cm-1": {"0 to 25": 38, "25 to 50": 34, "50 to 75": 13, "75 to 100": 6, "100 to 125": 3, "125 to 150": 0, "150 to 175": 0, "175 to 200": 0, "200 to 225": 1, "225 to 250": 1, "over 250": 4}, "percent_of_heat_by_branch": {"1": 19, "2": 16, "3": 13, "4": 5, "5": 10, "6": 3, "7 to 72": 35}, "modes_that_carry_the_most_heat": [{"branch": 5, "at": "q = (1/7, 0, 1/3)", "equivalent_wavevectors": 4, "frequency_cm-1": 24, "speed_km_per_s": 2.9, "lifetime_ps": 24, "percent_of_heat": 2.2}, {"branch": 5, "at": "q = (1/7, 1/13, 1/3)", "equivalent_wavevectors": 8, "frequency_cm-1": 30, "speed_km_per_s": 2.8, "lifetime_ps": 13, "percent_of_heat": 2.1}, {"branch": 3, "at": "q = (0, 0, 1/3)", "equivalent_wavevectors": 2, "frequency_cm-1": 19, "speed_km_per_s": 2.8, "lifetime_ps": 36, "percent_of_heat": 2.0}, {"branch": 3, "at": "q = (1/7, 0, 0)", "equivalent_wavevectors": 2, "frequency_cm-1": 14, "speed_km_per_s": 2.9, "lifetime_ps": 40, "percent_of_heat": 1.8}, {"branch": 3, "at": "q = (0, 1/13, 0)", "equivalent_wavevectors": 2, "frequency_cm-1": 18, "speed_km_per_s": 3.2, "lifetime_ps": 28, "percent_of_heat": 1.8}, {"branch": 1, "at": "q = (1/7, 1/13, 1/3)", "equivalent_wavevectors": 8, "frequency_cm-1": 16, "speed_km_per_s": 1.7, "lifetime_ps": 31, "percent_of_heat": 1.7}, {"branch": 1, "at": "q = (1/7, 0, 0)", "equivalent_wavevectors": 2, "frequency_cm-1": 9, "speed_km_per_s": 1.8, "lifetime_ps": 93, "percent_of_heat": 1.7}, {"branch": 1, "at": "q = (0, 0, 1/3)", "equivalent_wavevectors": 2, "frequency_cm-1": 11, "speed_km_per_s": 1.8, "lifetime_ps": 70, "percent_of_heat": 1.6}], "heat_capacity_weighted_anharmonic_linewidth_percent_of_frequency": 2.3, "cubic_forces_at_classical_thermal_displacements_percent_of_harmonic": 19, "four_phonon_percent_of_heat_carrying_phonons_scattering": 7, "tunnelling_percent_of_conductivity": 11}, "ground_state": {"method": "r²SCAN+rVV10", "program": "dft", "energy_above_hull_meV_per_atom": 47, "magnetic_order": "none"}, "notes_on_the_results": {"notes": ["The conductivity would be 8% higher without four-phonon scattering, and 1% lower in the relaxation-time approximation.", "Our own correction for the longest sound waves, which phono3py's mesh samples poorly, gives 10% of the conductivity.", "The grains' walls are taken to scatter every phonon. The conductivity in grains includes 0.13 W/(m K) of tunnelling, which was calculated again with the walls' scattering added to the modes' widths. The values by axis within one grain include tunnelling.", "Tunnelling isn't calculated again for the mean values without four-phonon scattering and with one isotope of each element, but is held at 0.13 W/(m K).", "By the fitted force constants, the lowest optical mode at Γ is 26 cm⁻¹, moving the atoms mostly along a, with 54% of its kinetic energy on Ba (40% on Ba3) and 45% on Te (40% on Te2); and the lowest mode of the waves that double the cell, at q = (0, 0, 1/2), is 16 cm⁻¹, moving the atoms mostly along a, with 60% of its kinetic energy on Ba (23% on Ba3 and 19% on Ba1) and 38% on Te (21% on Te2 and 17% on Te1). Under 40 cm⁻¹ the fit can be off by tens of cm⁻¹, and can hide a weak instability. A mode can be low because its atoms are heavy, so these shares needn't show which atom is held most loosely.", "A separate calculation of its harmonic spectrum, by frozen waves, found no imaginary mode at its own wavevectors.", "The remaining notes are on the crystal's structure and ground state.", "The ground state's band edges weren't searched for again with spin–orbit coupling, so its gap with that may be too wide."]}, "run_times": {"this_property": ["Drawing of randomly displaced supercells: 1 s on 4 vCPUs (Intel Xeon).", "r²SCAN+rVV10 single point, 62 runs: from 12 s (72 atoms, 2 k-points) to 44 s (120 atoms, 2 k-points) on 16 vCPUs, summing to 28 min.", "r²SCAN DFPT permittivity and Born charges with their ground state (24 atoms, 16 k-points, 64-point k-mesh for the density and further k-points of its own for the field's response): 2.5 min on 16 vCPUs (AMD EPYC).", "phono3py and FourPhonon, phonon Boltzmann transport with three-phonon scattering and randomly sampled four-phonon processes, after a fit of force constants to given forces (24 atoms, 273 three-phonon q-points): 4.3 min on 16 vCPUs (Intel Xeon).", "Together these used 9.3 vCPU-hours."]}}